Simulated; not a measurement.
{"series": "Exchange of hydroxide, oxide or water for C₆H₆O, to give Ta(V) with 1 × phenolate, at a net charge of q", "what_changes": "the net charge q, by protons", "about": "These values are gathered from the members' own records, and the series may have further members that aren't given here. A pair of members is compared in the methods that have both. The methods disagree on it if two put it in opposite orders, each by more than any stated margin, and it's otherwise too close to tell if one is within that margin. Signs are counted likewise. A percentage is null where the mean size is within the margin. Agreement between methods doesn't show that they're right.", "quantities": [{"quantity": "log₁₀ K of exchange, with 12 outer waters", "methods_and_checks": ["Single points in def2-TZVPD and SMD water, with any CCSD(T) in a local approximation (DLPNO) and near its basis limit, on B3LYP-D4's structures and vibrations of the lowest forms that a learned potential proposed, at 25 °C. Any CCSD(T) has ωB97M-V's outer waters. All methods share their arrangements, which scatter by about 6 kJ/mol a solute, so small differences between members may be chance. We found too few measured constants of this sort to check it. As a rough guide, this is the check of our binding constants. Against 553 binding constants that were measured, or follow from measured constants, ωB97M-V's values with 12 outer waters were 2.5 powers of ten off on average (50% of their mean size), with a mean error of +1.8.", "The local approximation can err more for a metal's oxo ions than for other species. On seven such reactions it was within 0.04 eV of canonical CCSD(T) for four, and off by 1.0, 2.2 and 2.3 powers of ten for the rest, the last being for HMnO₄'s pKa with no outer waters, which it puts at −2.0 against the canonical −4.3 (about 50% off)."], "members": [{"member": "q = 0", "note": "[TaO(OH)₃(H₂O)₂] + C₆H₆O ⇌ [Ta(C₆H₅O)(OH)₄(H₂O)] + H₂O.", "ωB97M-V": 2.5, "PBE0-D3(BJ)": 2.3, "r²SCAN-D4": 2.7}, {"member": "q = −1", "note": "[TaO(OH)₄(H₂O)]⁻ + C₆H₆O ⇌ [Ta(C₆H₅O)(OH)₅]⁻ + H₂O.", "ωB97M-V": 3.3, "PBE0-D3(BJ)": 3.0, "r²SCAN-D4": 3.5}]}, {"quantity": "log₁₀ K of exchange, with no outer waters", "methods_and_checks": ["Single points in def2-TZVPD and SMD water, with any CCSD(T) in a local approximation (DLPNO) and near its basis limit, on B3LYP-D4's structures and vibrations of the lowest forms that a learned potential proposed, at 25 °C. Each species' form was chosen by ωB97M-V, allowing for outer waters, and so needn't be its lowest without them, or in another method. We found too few measured constants of this sort to check it. As a rough guide, this is the check of our binding constants. Against 553 binding constants that were measured, or follow from measured constants, ωB97M-V's values with no outer waters were 9.3 powers of ten off on average (185% of their mean size), with a mean error of +9.3.", "The local approximation can err more for a metal's oxo ions than for other species. On seven such reactions it was within 0.04 eV of canonical CCSD(T) for four, and off by 1.0, 2.2 and 2.3 powers of ten for the rest, the last being for HMnO₄'s pKa with no outer waters, which it puts at −2.0 against the canonical −4.3 (about 50% off)."], "members": [{"member": "q = 0", "note": "[TaO(OH)₃(H₂O)₂] + C₆H₆O ⇌ [Ta(C₆H₅O)(OH)₄(H₂O)] + H₂O.", "ωB97M-V": 2.3, "PBE0-D3(BJ)": 2.6, "r²SCAN-D4": 2.6, "LC-ωPBE-D3(BJ)": 3.0}, {"member": "q = −1", "note": "[TaO(OH)₄(H₂O)]⁻ + C₆H₆O ⇌ [Ta(C₆H₅O)(OH)₅]⁻ + H₂O.", "r²SCAN-D4": 2.0, "LC-ωPBE-D3(BJ)": 2.1}]}, {"quantity": "the product's shortest bond from the centre to that ligand, in Å", "methods_and_checks": ["B3LYP-D4 in C-PCM water, with no outer waters. Each species' form was chosen by ωB97M-V, allowing for outer waters, and so needn't be its lowest without them, or in another method."], "members": [{"member": "q = 0", "note": "In [Ta(C₆H₅O)(OH)₄(H₂O)].", "B3LYP-D4": 1.99}, {"member": "q = −1", "note": "In [Ta(C₆H₅O)(OH)₅]⁻.", "B3LYP-D4": 2.0}]}]}